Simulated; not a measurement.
{"formula": "CsBa2US5", "space_group": "Immm", "property": "electric field gradients and quadrupole couplings", "method": {"name": "r²SCAN+rVV10", "program": "dft", "known_error": "In our tests on 74 crystals, none a known magnet or with a U, 83 quadrupole couplings lay typically 10% from the measured ones, but small ones can be far off, and in four salts with nearly degenerate d orbitals Fe's Mössbauer splittings were mostly 1.6 to 3 times too large."}, "notes": ["The gradients are for atoms at rest. Vzz is the tensor's principal value of largest size. A coupling is the size of eQVzz/h, for the isotope's tabulated quadrupole moment Q (Stone, IAEA, INDC(NDS)-0833, 2021). A site's number counts its element's sites in the structure's order.", "Spin–orbit coupling is left out, which can move the gradients at and beside U. In our tests it moved some heavy elements' by next to nothing, and Bi's in Bi₂Se₃ by over half.", "The gradients are those of the magnetic state, whose order, uneven filling of the orbitals or slight distortion can give a site a gradient or an asymmetry that the structure's symmetry forbids. Where it makes a site's atoms differ, the largest is given. An NQR line leaves out the hyperfine field of that order, which would split it.", "The remaining notes are on the crystal's structure and ground state.", "A partly filled 5f shell has several states in r²SCAN, and a calculation can end in one that is up to 0.1 eV per atom above the lowest, with another gap and another ranking of the magnetic orders.", "The ground state's moments on uranium are the spins alone, without the orbital moments that spin–orbit coupling brings. The real moments on uranium, and their order, may be quite different, or they may vanish.", "r²SCAN puts the filled 5f levels of uranium too high and the empty ones too low, so the real gap may be much wider than r²SCAN's.", "With spin–orbit coupling a gap in r²SCAN+rVV10 is usually too narrow, so it needn't be nearer the real one than the gap without.", "r²SCAN+rVV10 can choose the wrong magnetic order, or give one to a crystal that really has none."], "structure": {"cell": {"a": 5.156, "b": 7.7, "c": 14.677}, "sites": [["Cs", "2a", 0, 0, 0], ["Ba", "4j", 0.5, 0, 0.2865], ["U", "2c", 0.5, 0.5, 0], ["S", "2d", 0.5, 0, 0.5], ["S", "8l", 0, 0.2281, 0.3684]], "relaxed_in": "r²SCAN+rVV10", "starting_structure": "a calculated one from the Alexandria database"}, "values": {"sites": {"Cs": {"Vzz_1e21_V_per_m2": 7.43, "asymmetry": 0.18, "isotope": "133Cs", "quadrupole_coupling_size_MHz": 0.616, "highest_NQR_line_MHz": 0.132}, "Ba": {"Vzz_1e21_V_per_m2": -5.84, "asymmetry": 0.57, "isotope": "137Ba", "quadrupole_coupling_size_MHz": 33.3, "highest_NQR_line_MHz": 17.5}, "U": {"Vzz_1e21_V_per_m2": null}, "S1": {"Vzz_1e21_V_per_m2": 0.42, "asymmetry": 0.54, "Vzz_axis": "along c", "isotope": "33S", "quadrupole_coupling_size_MHz": 0.703, "highest_NQR_line_MHz": 0.368}, "S2": {"Vzz_1e21_V_per_m2": 1.93, "asymmetry": 0.44, "Vzz_axis": "along a", "isotope": "33S", "quadrupole_coupling_size_MHz": 3.23, "highest_NQR_line_MHz": 1.67}}}, "ground_state": {"method": "r²SCAN+rVV10", "program": "dft", "energy_above_hull_meV_per_atom": 0, "magnetic_order": "antiferromagnetic"}, "notes_on_the_results": {"notes": ["In 10²¹ V/m², Vzz comes out as −16.0 (asymmetry 0.07) at U. That isn't given as a value, since the f shell may be partly filled, and this calculation can't be relied on for which of its orbitals are filled.", "By Löwdin's projections, S1's p orbital along the axis of Vzz holds 1.52 electrons, and the two across it 1.49 each on average; S2's p orbital along the axis of Vzz holds 1.56 electrons, and the two across it 1.55 each on average. These counts move charge from anions to cations, so they compare only between sites with like neighbours, and to about 0.03 electron. In our tests an imbalance of under 0.2 electron followed the gradient poorly."]}, "run_times": {"this_property": ["r²SCAN+rVV10 single point with electric field gradients (18 atoms, 96 k-points, spin-polarised): 61 s on 16 vCPUs (Intel Xeon).", "r²SCAN+rVV10 single point (18 atoms, 96 k-points, spin-polarised): 35 s on 16 vCPUs (Intel Xeon).", "Together these used 26 vCPU-minutes."]}}